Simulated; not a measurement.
{"formula": "C2H9BKN", "space_group": "P2_1/c", "property": "point defect", "of": {"defect": "C vacancy", "site": ["C", "4e", 0.3493, 0.1884, 0.9624]}, "method": {"name": "HSE06 supercell at one k-point, with the atoms held where r²SCAN+rVV10 left them after a search in PBEsol, and corrected for its size", "program": "VASP 6.6.1, with our DFT code for the band gap and the permittivities, and pydefect 0.10.1 for the correction"}, "notes": ["Charges from +2 to −2 were calculated, in a supercell of 112 atoms whose images lie 10.7 Å apart. There, at one mean-value k-point, away from Γ, VASP relaxed 15 defect structures with PBEsol, and then, with r²SCAN+rVV10, the best at each charge that the defect held. A relaxation stops, often at its first step in the second functional, once it is predicted to gain under 4 meV more in the first or 8 meV in the second, and that gain is counted. One that runs out of steps may have up to 50 meV left. The size correction (after Kumagai and Oba) uses a static permittivity of 3.4 to 3.7 by axis. Of two sites it is on the one that is lowest at a charge of 0, by 0.07 eV in PBEsol. Its other charges were started only there, and on another site its levels may differ.", "Only the nearest neighbours are listed, so longer bonds may be left out.", "The remaining notes are on the crystal's structure and ground state.", "The gap in r²SCAN+rVV10 is typically 20 to 30% too narrow, by our tests."], "caution": "Some of these results are doubtful; see the notes after them.", "values": {"host_band_gap_eV": 5.02, "stable_charges": [0], "transition_levels": []}, "structure": {"cell": {"a": 10.645, "b": 5.347, "c": 9.373, "beta": 95.32}, "sites": [["K", "4e", 0.1387, 0.0264, 0.1841], ["B", "4e", 0.1524, 0.4984, 0.3454], ["C", "4e", 0.3493, 0.1884, 0.9624], ["C", "4e", 0.3632, 0.5868, 0.2664], ["N", "4e", 0.2856, 0.0976, 0.8294], ["H", "4e", 0.092, 0.1617, 0.905], ["H", "4e", 0.0971, 0.5396, 0.2257], ["H", "4e", 0.1509, 0.6958, 0.4172], ["H", "4e", 0.2925, 0.1671, 0.5081], ["H", "4e", 0.3201, 0.6427, 0.1606], ["H", "4e", 0.3679, 0.039, 0.0438], ["H", "4e", 0.377, 0.7578, 0.3333], ["H", "4e", 0.4413, 0.2296, 0.4459], ["H", "4e", 0.4572, 0.5125, 0.2519]], "relaxed_in": "r²SCAN+rVV10", "starting_structure": "a measured one from the Crystallography Open Database"}, "ground_state": {"method": "r²SCAN+rVV10", "program": "our DFT code", "energy_above_hull_meV_per_atom": 138, "magnetic_order": "none"}, "notes_on_the_results": {"notes": ["VASP then ran HSE06 on three of the defect's structures and on the perfect cell, with the atoms held. Those are the states that were stable in r²SCAN or might become so, and the hybrid hasn't tested any other charge. The valence-band top is the perfect cell's highest level, moved by r²SCAN's step from its k-point to the true top, and the gap of 5.0 eV is HSE06's by our DFT code.", "The defect is neutral at every Fermi level, with no level found in the gap. No positive state was found to be stable in the gap. No negative state was found to be stable in the gap (though the crossing (0/−1) lies only 0.40 eV inside the conduction band).", "Counting from the valence-band top, the study from r²SCAN+rVV10's energies, in the same gap, has no level in the gap.", "At a charge of 0, one H atom nearby moves 1.8 Å, into the empty site, and then has 1 H at 0.75 Å, while 2 other H atoms move 1.1 to 1.3 Å, and 4 atoms have between them formed 1 H–H bond of 0.75 Å and 1 H–N bond of 1.01 Å.", "HSE06 often makes so wide a gap too narrow, by a few tenths of an eV or, in the widest, by over 2 eV, so levels may lie further from one edge or both than is given, and one just inside the true gap may be missed.", "The remaining notes are on the crystal's structure and ground state.", "Its volume ends 7% smaller than in the measured structure from which it began. The calculation leaves out thermal and zero-point expansion."], "on_the_method": {"known_error": "This sort of defect wasn't checked systematically, but donors' levels deeper than 0.1 eV were 0.3 eV from measured ones on average, and anion vacancies' 0.5 eV."}}, "run_times": {"this_property": ["Our DFT code, r²SCAN single point, 2 runs (56 atoms): 7 s (24 k-points) and 13 s (80 k-points) on 16 vCPUs (AMD EPYC).", "Our DFT code, r²SCAN single point with band energies, 2 runs (56 atoms, 24 k-points): 8 s (bands at 10 k-points) and 13 s (bands at 55 k-points) on 16 vCPUs (AMD EPYC).", "Our DFT code, HSE06 single point (56 atoms, 12 k-points): 68 s on 16 vCPUs (AMD EPYC).", "Our DFT code, r²SCAN single point with band energies (56 atoms, 48 k-points, bands at 4 k-points): 26 s on 16 vCPUs (Intel Xeon).", "Our DFT code, r²SCAN DFPT Γ-point phonons, permittivity and Born charges with their ground state (56 atoms, 24 k-points, further k-points of its own for the field's response): 1.8 min on 16 vCPUs (Intel Xeon).", "pydefect, finite-size charge corrections, 16 runs: 2 to 3 s each on 4 vCPUs, summing to 36 s.", "Its runs, timed or not, include those on the perfect crystal, and the semilocal search for the defect's structures."]}}